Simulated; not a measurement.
{"formula": "Ra2SrSe3", "space_group": "P-3m1", "property": "point defect", "of": {"defect": "Li on Sr's site"}, "method": {"name": "HSE06 supercell at one k-point, with the atoms held where r²SCAN+rVV10 left them after a search in PBEsol, and corrected for its size", "program": "VASP 6.6.1, with our DFT code for the band gap and the permittivities, and pydefect 0.10.1 for the correction", "known_error": "Only two deep acceptors' levels were checked, which were 0.06 and 0.13 eV deeper than measured; it binds localised holes less deeply than our study in r²SCAN, by up to 2 eV in the widest gaps."}, "notes": ["Charges from +3 to −1 were calculated, in a supercell of 54 atoms whose images lie 14.0 Å apart. There, at one mean-value k-point, away from Γ, VASP relaxed 21 defect structures with PBEsol, and then, with r²SCAN+rVV10, the best at each charge that the defect held. A relaxation stops, often at its first step in the second functional, once it is predicted to gain under 4 meV more in the first or 8 meV in the second, and that gain is counted. One that runs out of steps may have up to 50 meV left. The size correction (after Kumagai and Oba) uses a static permittivity of 11.4 to 11.6 by axis.", "This Li has no valence electron left to give once the defect's charge is −1, so at +3 the further holes are on the host's atoms. Only the nearest neighbours are listed, so longer bonds may be left out.", "The remaining notes are on the crystal's structure and ground state.", "Nearly all the compounds of Ra from which the hull is built are copies of like elements' compounds, so a missing competing phase is likelier than usual.", "The gap in r²SCAN+rVV10 is typically 20 to 30% too narrow, by our tests.", "With spin–orbit coupling a gap in r²SCAN+rVV10 is usually too narrow, so it needn't be nearer the real one than the gap without."], "caution": "Some of these results are doubtful; see the notes after them.", "structure": {"cell": {"a": 4.67, "c": 11.512}, "sites": [["Ra", "2d", "1/3", "2/3", 0.3243], ["Sr", "1a", 0, 0, 0], ["Se", "1b", 0, 0, 0.5], ["Se", "2d", "1/3", "2/3", 0.8514]], "relaxed_in": "r²SCAN+rVV10", "starting_structure": "a guess, made by putting other elements into another crystal's structure, with its cell estimated from like compounds, by learned potentials and a fit to DFT's volumes"}, "values": {"host_band_gap_eV": 2.96, "stable_charges": null, "transition_levels": [{"charges": "+3/+2", "above_valence_band_eV": null, "below_conduction_band_eV": null}, {"charges": "+2/-1", "above_valence_band_eV": null, "below_conduction_band_eV": null}]}, "ground_state": {"method": "r²SCAN+rVV10", "program": "our DFT code", "energy_above_hull_meV_per_atom": 22, "magnetic_order": "none"}, "notes_on_the_results": {"notes": ["VASP then ran HSE06 on five of the defect's structures and on the perfect cell, with the atoms held. Those are the states that were stable in r²SCAN or might become so, and the hybrid hasn't tested any other charge. The valence-band top is the perfect cell's highest level, moved by r²SCAN's step from its k-point to the true top, and the gap of 3.0 eV is HSE06's by our DFT code. These values leave out spin–orbit coupling, which narrows the ground state's gap by 0.14 eV.", "As the Fermi level rises through the gap, the defect's charge seems to go from +3 to +2, then −1. (+3/+2) isn't settled, and came out 0.38 eV above the valence-band top and 2.57 eV below the conduction-band bottom. (+2/−1) isn't settled: at a charge of 0, the study in r²SCAN, with self-interaction taken out, traps its hole, and the hybrid binds it less than that study does, and by under 0.6 eV if at all, on a structure from that study. Whatever that state's energy, the charges +1 and −1 cross 0.40 eV above the valence-band top and 2.56 eV below the conduction-band bottom, so the acceptor level is at least that deep. The charge of +2 may not be stable at all, since the state at a charge of 0 may lie lower.", "Counting from the valence-band top, the study from r²SCAN+rVV10's energies, in the same gap, has (+3/0) unsettled at 0.21 eV; (0/−1) at 0.74 eV. That study's energy at a charge of 0 isn't plain r²SCAN's, whose self-interaction tends to spread a carrier. The trapped hole's energy is taken from its orbital, as calculated in the same structure without that carrier.", "At a charge of −1, it has 3 Se at 2.74 to 2.88 Å, where Sr had 6 Se at 3.19 Å (of which 3 Se are now 3.80 to 3.97 Å away), and lies 0.8 Å off the site. At a charge of +2, with one unpaired electron and 91% of the atoms' spin on three Se, it has 4 Se at 2.60 to 2.74 Å, where Sr had 6 Se at 3.19 Å (of which 2 Se are now 3.97 Å away), and lies 1.1 Å off the site, and one Se atom has moved 2.6 Å towards the defect's site, and two Se have formed a bond of 2.58 Å. At a charge of +3, it has 4 Se at 2.52 to 2.66 Å, where Sr had 6 Se at 3.19 Å (of which 2 Se are now 3.92 Å away), and lies 1.4 Å off the site, and one Se atom has moved 2.5 Å towards the defect's site, and two Se have formed a bond of 2.41 Å.", "With self-interaction taken out, the study in r²SCAN traps a hole 0.74 eV from the valence-band top, at a charge of 0. Methods can differ by half an eV or more on such a carrier, even on one structure.", "These further numbers aren't settled. A state at a charge of 0 isn't counted, since a carrier is bound less than in r²SCAN with its self-interaction taken out. If it is counted, then by HSE06's own states, at +3, +2, +1, 0 and −1, the metastable (0/−1) lies 0.31 eV above the valence-band top, and (+2/−1) lies 0.45 eV above the valence-band top.", "HSE06 often makes so wide a gap too narrow, by a few tenths of an eV or, in the widest, by over 2 eV, so levels may lie further from one edge or both than is given, and one just inside the true gap may be missed."]}, "run_times": {"this_property": ["Our DFT code, r²SCAN single point, 2 runs (6 atoms): 9 s (50 k-points) and 15 s (243 k-points) on 4 vCPUs (Intel Xeon).", "Our DFT code, r²SCAN single point with band energies, 3 runs (6 atoms): from 8 s (72 k-points, bands at 4 k-points) to 17 s (50 k-points, bands at 52 k-points) on 4 vCPUs (Intel Xeon), summing to 38 s.", "Our DFT code, HSE06 single point with band energies (6 atoms, 50 k-points, bands at 1 k-point): 1.7 min on 16 vCPUs (Intel Xeon).", "Our DFT code, r²SCAN DFPT Γ-point phonons, permittivity and Born charges with their ground state (6 atoms, 72 k-points, 72-point k-mesh for the field's response in a reduced basis, 400-point k-mesh for the sum of the electric susceptibility): 3.1 min on 16 vCPUs (Intel Xeon).", "pydefect, finite-size charge corrections, 35 runs: 2 to 3 s each on 4 vCPUs, summing to 91 s.", "Its runs, timed or not, include those on the perfect crystal, and the semilocal search for the defect's structures."]}}